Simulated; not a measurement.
{"formula": "La5Sb4P", "space_group": "I4/mmm", "property": "relaxed structure and formation energy", "method": {"name": "r²SCAN+rVV10", "program": "dft"}, "notes": ["A learned potential took the relaxation's first steps, and DFT finished it. No distortion of lower symmetry was looked for, except any that an order of spins or orbitals brings, so the crystal may be unstable against one.", "The values with spin–orbit coupling rest on a further run, with no atom moved. All the others leave it out.", "The hull is built from a list of measured and predicted phases of these elements, in the same method. Most of those were relaxed by a learned potential and then loosely by DFT, which in a few left the potential's cell as it was.", "A label such as La1 counts that element's sites, in the structure's order.", "Our list of phases has no other structure of this formula, so none was compared."], "caution": "Some of these results are doubtful; see the notes after them.", "structure": {"cell": {"a": 4.561, "c": 32.142}, "sites": [["La", "2a", 0, 0, 0], ["La", "4e", 0, 0, 0.1998], ["La", "4e", 0, 0, 0.4057], ["Sb", "4e", 0, 0, 0.0989], ["Sb", "4e", 0, 0, 0.3019], ["P", "2b", 0, 0, 0.5]], "relaxed_in": "r²SCAN+rVV10", "before_relaxation": {"source": "a calculated one from the Alexandria database", "space_group": "I4/mmm", "cell": {"a": 4.57, "c": 32.192}, "sites": [["La", "2a", 0, 0, 0], ["La", "4e", 0, 0, 0.1999], ["La", "4e", 0, 0, 0.4062], ["Sb", "4e", 0, 0, 0.0991], ["Sb", "4e", 0, 0, 0.3022], ["P", "2b", 0, 0, 0.5]]}}, "values": {"formation_energy_eV_per_atom": -1.541, "energy_above_hull_meV_per_atom": 38, "cohesive_energy_eV_per_atom": 5.13, "band_gap_eV": 0.0, "states_at_fermi_level_per_eV_per_atom": 0.08, "unenhanced_sommerfeld_coefficient_mJ_per_K2_per_mol_of_atoms": 0.18, "density_g_per_cm3": 6.02, "volume_Å3_per_atom": 33.43, "magnetic_order": "none", "formation_energy_with_spin_orbit_eV_per_atom": -1.547, "band_gap_with_spin_orbit_eV": 0.0, "states_at_fermi_level_with_spin_orbit_per_eV_per_atom": 0.09, "dimensions_of_bonding": 3, "is_polar": false, "nearest_neighbours_Å": {"La–P": 3.03, "La–Sb": 3.18}, "neighbours": {"La1": "2 Sb at 3.18 Å and 4 P at 3.23 Å", "La2": "6 Sb (4 at 3.23, 1 at 3.24 and 1 at 3.28 Å) [octahedron]", "La3": "1 P at 3.03 Å and 5 Sb (4 at 3.23 and 1 at 3.34 Å)", "Sb1": "6 La (1 at 3.18, 4 at 3.23 and 1 at 3.24 Å) [octahedron]", "Sb2": "6 La (4 at 3.23, 1 at 3.28 and 1 at 3.34 Å) [octahedron]", "P": "6 La (2 at 3.03 and 4 at 3.23 Å) [PLa₆ octahedron]"}, "lowest_mixture_of_other_formulas": [{"formula": "LaSb", "space_group": "Fm-3m", "share_of_atoms": 0.8, "formation_energy_eV_per_atom": -1.52, "structure_is_from": "the Materials Project"}, {"formula": "LaP", "space_group": "Fm-3m", "share_of_atoms": 0.2, "formation_energy_eV_per_atom": -1.819, "structure_is_from": "the Materials Project"}], "energy_above_that_mixture_meV_per_atom": 38}, "notes_on_the_results": {"notes": ["The states at the Fermi level are averaged over about 0.1 eV. Its bands overlap so little that this average may be what gives it most of them, so they and the Sommerfeld coefficient are only rough.", "Through its 4 P, La1 shares edges with 4 La, and corners with 12 La (La–P–La 90 to 180°). Through its 1 P, La3 shares corners with 5 La (La–P–La 90 to 180°). That count leaves out Sb.", "The formation energy is relative to double hcp La, rhombohedral Sb and black P (measured enthalpies usually start from red P or else from white P, which lies higher).", "No lower state came from starting with parallel spins.", "It has no gap, as the valence and conduction bands overlap, by at least 0.20 eV.", "With spin–orbit coupling it has no gap, as the valence and conduction bands overlap by at least 0.19 eV. Without it there is none, as they overlap by at least 0.20 eV. The two overlaps come from different k-points, so a change in them needn't all be the coupling's.", "Its bands, in r²SCAN+rVV10, touch or overlap only slightly, and that functional can close a real gap."], "on_the_method": {"known_error": "On compounds with a large volume per atom in our tests, it missed measured formation enthalpies by 0.06 eV per atom and volumes by 1.7% on average. Its competing phases and elements may have used any of our builds. Put on one zero, their energies agreed within 0.13 meV per atom in nine of ten, but about one magnetic run in fifty ended in another state."}}, "run_times": {"relaxation_and_ground_state": ["The learned potential PET-MAD, first guess at the structure, which DFT may not use (10 atoms): 16 s on 4 vCPUs (AMD EPYC).", "r²SCAN+rVV10 single point, 5 runs (10 atoms): from 17 s (128 k-points, light settings) to 32 s (256 k-points) on 4 vCPUs (Intel Xeon), summing to 2.1 min.", "r²SCAN+rVV10 relaxation (10 atoms, 128 k-points, 4 steps): 11 s on 16 vCPUs (Intel Xeon).", "r²SCAN+rVV10 single point with band energies, 2 runs (10 atoms, 144 k-points): 14 s (bands at 219 k-points) and 20 s (bands at 91 k-points) on 16 vCPUs.", "r²SCAN+rVV10 single point with band energies, 2 runs (10 atoms, 144 k-points): 24 s (bands at 6 k-points) and 33 s (bands at 10 k-points) on 4 vCPUs (Intel Xeon).", "r²SCAN+rVV10 single point with density of states (10 atoms, 81 k-points, 648-point k-mesh for the density of states): 7 s on 16 vCPUs (AMD EPYC).", "r²SCAN+rVV10+SOC single point with density of states (10 atoms, 81 k-points, 648-point k-mesh for the density of states): 17 s on 16 vCPUs (AMD EPYC).", "r²SCAN+rVV10+SOC single point with band energies (10 atoms, 81 k-points, bands at 11 k-points): 9 s on 16 vCPUs (AMD EPYC).", "Together these used 34 vCPU-minutes."]}}